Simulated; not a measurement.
{"formula": "YCu2Au4", "space_group": "I4/mmm", "property": "relaxed structure and formation energy", "method": {"name": "r²SCAN", "program": "our DFT code", "known_error": "On alloys and other crystals with few anions or none in our tests, it missed measured formation enthalpies by 0.05 eV per atom and volumes by 1.5% on average. Its competing phases and elements may have used any of our builds. Put on one zero, their energies agreed within 0.13 meV per atom in nine of ten, but about one magnetic run in fifty ended in another state."}, "notes": ["A learned potential took the relaxation's first steps, and DFT finished it. No distortion of lower symmetry was looked for, except any that an order of spins or orbitals brings, so the crystal may be unstable against one.", "The values with spin–orbit coupling rest on a further run, with no atom moved. All the others leave it out. In our tests on six compounds, our DFT code and VASP differed by 0.01 eV per atom on average in the coupling's effect on the formation energy.", "The hull is built from a list of measured and predicted phases of these elements, in the same method. Most of those were relaxed by a learned potential and then loosely by DFT, which in a few left the potential's cell as it was.", "In our tests the cohesive energies of 22 transition metals missed by 0.4 eV per atom on average, and a compound carries its elements' errors in proportion.", "The states at the Fermi level are averaged over about 0.1 eV.", "The formation energy is relative to hcp Y (ferromagnetic in r²SCAN, unlike the real metal; the moments lower that metal by about 40 meV per Y atom), fcc Cu and fcc Au.", "Our list of phases has no other structure of this formula, so none was compared."], "values": {"formation_energy_eV_per_atom": -0.403, "energy_above_hull_meV_per_atom": 52, "cohesive_energy_eV_per_atom": 4.06, "band_gap_eV": 0.0, "states_at_fermi_level_per_eV_per_atom": 0.46, "unenhanced_sommerfeld_coefficient_mJ_per_K2_per_mol_of_atoms": 1.08, "density_g_per_cm3": 13.55, "volume_Å3_per_atom": 17.57, "magnetic_order": "none", "formation_energy_with_spin_orbit_eV_per_atom": -0.419, "band_gap_with_spin_orbit_eV": 0.0, "states_at_fermi_level_with_spin_orbit_per_eV_per_atom": 0.46, "dimensions_of_bonding": 3, "is_polar": false, "nearest_neighbours_Å": {"Cu–Cu": 2.59, "Au–Au": 2.76, "Y–Au": 2.92}, "neighbours": {"Y": "12 Au (4 at 2.92 and 8 at 3.25 Å)", "Cu": "2 Cu at 2.59 Å and 8 Au at 2.80 Å", "Au": "4 Au at 2.76 Å, 4 Cu at 2.80 Å and 3 Y (1 at 2.92 and 2 at 3.25 Å)"}, "shortest_distances_of_other_pairs_Å": {"Y–Cu": 3.68}, "lowest_mixture_of_other_formulas": [{"formula": "YCu6Au6", "space_group": "Immm", "share_of_atoms": 0.619, "formation_energy_eV_per_atom": -0.268, "structure_is_from": "Alexandria"}, {"formula": "YAu3", "space_group": "Pmmn", "share_of_atoms": 0.381, "formation_energy_eV_per_atom": -0.759, "structure_is_from": "the Materials Project"}], "energy_above_that_mixture_meV_per_atom": 52}, "structure": {"cell": {"a": 6.889, "c": 5.184}, "sites": [["Y", "2a", 0, 0, 0], ["Cu", "4d", 0, 0.5, 0.25], ["Au", "8h", 0.2994, 0.2994, 0]], "relaxed_in": "r²SCAN", "before_relaxation": {"source": "a calculated one from the Alexandria database", "space_group": "C2/m", "cell": {"a": 8.648, "b": 6.952, "c": 5.232, "beta": 126.02}, "sites": [["Y", "2a", 0, 0, 0], ["Cu", "4i", 0.4993, 0, 0.2484], ["Au", "8j", 0.2, 0.2011, 0.7012]]}}, "notes_on_the_results": {"notes": ["The crystal's relaxation began in space group C2/m with 7 atoms in the primitive cell, and ended within 0.03 Å of the higher symmetry of space group I4/mmm.", "No lower state came from starting with parallel or opposed spins."]}, "run_times": {"relaxation_and_ground_state": ["The learned potential PET-MAD, first guess at the structure, which DFT may not use (7 atoms): 19 s on 4 vCPUs (AMD EPYC).", "Our DFT code, r²SCAN single point, 6 runs: from 8 s (7 atoms, 256 k-points, light settings) to 21 s (14 atoms, 128 k-points, spin-polarised, light settings) on 4 vCPUs (AMD EPYC), summing to 77 s.", "Our DFT code, r²SCAN single point, 2 runs (14 atoms, 128 k-points, spin-polarised, light settings): 13 to 14 s each on 16 vCPUs (AMD EPYC).", "Our DFT code, r²SCAN relaxation, 2 runs (7 atoms): 15 s (720 k-points, 5 steps) and 18 s (7×7×7 k-mesh, 10 steps) on 16 vCPUs (AMD EPYC).", "Our DFT code, r²SCAN single point with band energies (7 atoms, 360 k-points, bands at 317 k-points): 15 s on 16 vCPUs (AMD EPYC).", "Our DFT code, r²SCAN single point with density of states (7 atoms, 192 k-points, 1,536-point k-mesh for the density of states): 28 s on 4 vCPUs (AMD EPYC).", "Our DFT code, r²SCAN+SOC single point with density of states (7 atoms, 192 k-points, 1,536-point k-mesh for the density of states): 24 s on 16 vCPUs (AMD EPYC).", "Together these used 35 vCPU-minutes."]}}